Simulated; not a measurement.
{"material": "A free film of polar orthorhombic (Pca2₁) HfO2 with (101) faces, 8 layers of cations thick, at its crystal's own lattice, with 1 × (O replaced by 2 Cl) on each face of the cell", "series": ["A free film of polar orthorhombic (Pca2₁) HfO2 with (101) faces, 8 layers of cations thick, at its crystal's own lattice, with both faces ended alike. What changes is the ending.", "A free film of HfO2 with faces that come from the fluorite cube's {110}, 8 layers of cations thick, at its crystal's own lattice, with 1 × (O replaced by 2 Cl) on each face of the cell. What changes is the phase and its face.", "A free film of a compound in the phase polar orthorhombic (Pca2₁) with (101) faces, 8 layers of cations thick, at its crystal's own lattice, with 1 × (O replaced by 2 Cl) on each face of the cell. What changes is the compound."], "method": "Plane-wave PAW DFT in VASP 6.6.1, with static nuclei and a 600 eV cutoff, on a neutral periodic film of Hf16O30Cl4 with 14 Å of vacuum and a dipole correction. It was cut from the crystal's r²SCAN+rVV10 structure (indexed on a cell of 5.225, 5.015 and 5.038 Å at 90.0°, 90.0° and 90.0°), with a face of 5.015 × 7.258 Å at 90.0°. Energies are on a 2×1 k-mesh that is shifted off Γ. Levels are on a 2×2 one with Γ, which can miss a band's edge, and so are HSE06's energies, as differences from r²SCAN+rVV10's. One-shot HSE06 is HSE06's energy and levels on r²SCAN+rVV10's orbitals, without self-consistency. There is no vibrational energy, substrate or electrode. The learned potential PET-MAD, with an electrostatic term of ours, relaxed 1283 arrangements of a face on 2 cuts of the crystal, with the inside held, and then 80 whole films. It also relaxed 2 starts made from the forms that like films take at another thickness or strain, in a smaller cell or in a like compound. This film comes from such a start. With steps from PET-MAD, r²SCAN+rVV10 relaxed 4 structures, and this is the lowest that keeps the phase. The others ended +0.00, -0.37 and -1.14 eV from it. One that only DFT keeps may have little or no barrier against leaving its phase. No larger cell was searched, and no other phase unless this film or a like one fell into it. Every atom was free, with no symmetry. The other functionals' values are single points on that structure and on its crystal's. By our own marks, a film keeps its phase if at most a twentieth of its middle layers' bonds break, as few are new, and as vectors they lie within 0.35 Å of the crystal's on average. A bond that moves by over 1.2 Å counts as broken.", "known_errors": ["We have no measured energy for this sort of ending.", "The crystals' ionisation energies in HSE06, one-shot or self-consistent, against 9 from photoemission on oxides and GaN: 7% off on average (our mark is 10%), and 3 are too large in size; the changes between them are 71% off (mark 50%), and 24 of 27 go the right way. This missed our marks.", "A search with twice the effort, from another seed, found a lower form, by over 0.02 J/m², in 3 of 34 films with an ending or moved ions that keep their phase. The largest gain was 0.09 J/m², or 8% of their mean surface energy.", "The records give the forms so found, but a film with no such start may have missed as much.", "In PBEsol, Quantum ESPRESSO's energies for each area differ from VASP's by 1.1% on average, in 82 of our bare films.", "On average over the 348 of our bare HfO2 films that had both, one-shot HSE06 differs from self-consistent HSE06 by 0.3% in the energy for each area, +0.05 eV (+0.6%) in the ionisation energy and +0.13 eV (+2.5%) in the gap.", "Another code, our DFT code, with its own PAW files, puts the polar, antipolar and tetragonal crystals' r²SCAN+rVV10 energies over the monoclinic's within 2.1 meV per cation of VASP's, and within 3.5%."], "doubts": ["Some of these results are doubtful; see the notes after them."], "thickness_at_the_crystal's_density_nm": 1.45, "r²SCAN+rVV10_phase": "Of the 81 bonds that its middle has as cut, it has broken 1, and it has made 1 new. As vectors they lie 0.24 Å from the crystal's. The coordination there is 6.4. So it keeps its phase. It is only metastable, as another film that was found lies 1.14 eV a cell (71 meV per cation) lower in r²SCAN+rVV10, at the same lattice. Of the 81 bonds that that one's middle has as cut, it has broken 16, and it has made 8 new. As vectors they lie 0.71 Å from the crystal's. The coordination there is 6.8. So it has left its phase, as it was cut. Of the compound's crystals that we calculated, each turned and strained to fit, the nearest to its middle is polar orthorhombic (Pca2₁), with the atoms a root-mean-square 0.09 Å off, and the next is rhombohedral (R3), at 0.29 Å. So it may be the same phase turned or shifted.", "energies": {"about": "The film's energy over that of its crystal and the gases, for the area of its two faces, so it's their mean. The cell takes up 4 HCl and gives off 2 H2O, as free molecules at 0 K.", "excess_energy_J_per_m2": {"r²SCAN+rVV10": 1.089, "r²SCAN": 0.906, "PBEsol": 0.866, "LDA": 1.01, "one-shot HSE06": 0.766, "spread_as_percent_of_the_main_value": 30}, "the_compound's_usual_phase": "monoclinic (P2₁/c)", "the_film's_energy_over_that_phase's_crystal_and_the_gases_meV_per_cation": {"r²SCAN+rVV10": 354.0, "r²SCAN": 318.9, "PBEsol": 305.8, "LDA": 335.4, "one-shot HSE06": 289.5}, "its_own_crystal's_part_of_that_meV_per_cation": {"r²SCAN+rVV10": 44.8, "r²SCAN": 61.7, "PBEsol": 60.0, "LDA": 48.6, "one-shot HSE06": 71.9}, "coverage": "2.75 × (O replaced by 2 Cl) per nm²", "energy_of_the_change_from_the_bare_film_eV": {"for": "each (O replaced by 2 Cl)", "r²SCAN+rVV10": -2.909, "r²SCAN": -2.709, "PBEsol": -2.508, "LDA": -2.717, "one-shot HSE06": -2.646, "methods_agree_on_the_sign": "yes"}}, "r²SCAN+rVV10_stress": {"about": "The film's stress beyond its crystal's, as the mean of its two faces. It's positive where a face would shrink, and x is along the cell's first axis.", "excess_stress_N_per_m": {"xx": -2.48, "yy": 0.88, "xy": 0.64}}, "r²SCAN+rVV10_polarisation": {"the_crystal's_bound_charge_by_formal_charges": "0.91 e on each face of the cell (40 μC/cm²), positive on the bottom", "cations'_mean_shift_against_the_anions_along_x_y_and_the_normal_A": {"in_the_crystal": [0.0, -0.199, -0.207], "in_the_film's_middle": [0.008, -0.142, -0.067]}, "about_that_shift": "The film's is the crystal's, plus the mean change in each middle cation's offset from the centre of the 8 anions that are its nearest in the unstrained crystal.", "that_shift_in_the_middle_along_the_crystal's_as_percent_of_it": 51}, "levels_eV": {"the_top's_vacuum_over_the_bottom's": {"r²SCAN+rVV10": 2.06, "r²SCAN": 2.07, "PBEsol": 1.86, "LDA": 1.85}, "about_the_edges": "Against the vacuum beside each face. The film's own edges are its last filled and first empty levels, wherever in the film they lie. The crystal's edges are those of the bulk, placed by the mean potential at the middle layers' cations, so they leave out surface states and confinement.", "the_film's_own_edges": {"r²SCAN+rVV10": {"top": {"ionisation_energy": 8.42, "electron_affinity": 5.59}, "bottom": {"ionisation_energy": 6.35, "electron_affinity": 3.53}, "gap": 2.82}, "one-shot HSE06": {"top": {"ionisation_energy": 9.06, "electron_affinity": 5.09}, "bottom": {"ionisation_energy": 7.0, "electron_affinity": 3.03}, "gap": 3.97}}, "the_crystal's_edges": {"r²SCAN+rVV10": {"top": {"ionisation_energy": 9.87, "electron_affinity": 4.95}, "bottom": {"ionisation_energy": 7.8, "electron_affinity": 2.89}, "gap": 4.91}, "one-shot HSE06": {"top": {"ionisation_energy": 10.62, "electron_affinity": 4.46}, "bottom": {"ionisation_energy": 8.56, "electron_affinity": 2.4}, "gap": 6.15}}, "change_in_the_crystal's_ionisation_energy_from_the_bare_film_as_the_faces'_mean": {"r²SCAN+rVV10": 2.05, "one-shot HSE06": 2.06, "methods_agree_on_the_sign": "yes"}}, "r²SCAN+rVV10_structure": {"about": "Coordinations are Hoppe's effective ones, with their weighted bond lengths. An anion's charge is Bader's, with its hydrogens'. A face's anions are those down to 1.2 Å under its outer layer of cations.", "space_group_within_0.05_A": "P1", "its_cut_leaves_two_like_faces": false, "the_crystal": {"coordination": 6.8, "bond_A": 2.131, "bader_charge_e": 2.66, "anions": ["4 O on 3 cations at 2.10 Å, -1.32 e", "4 O on 4 cations at 2.17 Å, -1.34 e"]}, "layers_of_cations_from_the_top": {"coordination": [5.6, 6.2, 6.5, 6.3, 6.3, 6.6, 6.0, 5.5], "bond_A": [2.168, 2.109, 2.121, 2.114, 2.112, 2.128, 2.088, 2.152], "bader_charge_e": [2.6, 2.66, 2.67, 2.66, 2.66, 2.66, 2.63, 2.57]}, "spacings_between_them_A": [1.681, 1.921, 1.819, 1.841, 1.874, 1.885, 1.599], "their_changes_from_the_crystal's_percent": [-7.3, 5.9, 0.3, 1.5, 3.3, 4.0, -11.8], "each_face's_anions_and_any_foreign_ones_inside": {"top": ["2 Cl on 1 cation at 2.36 Å, -0.63 e", "4 O on 3 cations at 2.09 Å, -1.29 e"], "bottom": ["1 Cl on 1 cation at 2.36 Å, -0.63 e", "1 Cl on 2 cations at 2.61 Å, -0.68 e", "1 O on 2 cations at 1.95 Å, -1.20 e", "2 O on 3 cations at 2.06 Å, -1.31 e"]}, "cell_A": [[5.015, 0.0, 0.0], [0.0, 7.258, 0.0], [0.0, 0.0, 31.2]], "fractional_positions": {"Cl": "0.8065 0.2639 0.7749; 0.0380 0.8449 0.7456; 0.4951 0.7637 0.2530; 0.9912 0.0737 0.2251", "O": "0.4792 0.4957 0.7038; 0.5537 0.0055 0.6910; 0.9519 0.5129 0.6894; 0.0632 0.2001 0.6664; 0.9575 0.8181 0.6414; 0.4612 0.7218 0.6401; 0.5264 0.2678 0.6353; 0.9688 0.4787 0.6002; 0.5481 0.9853 0.5844; 0.0665 0.0898 0.5809; 0.5003 0.5151 0.5736; 0.0553 0.7438 0.5431; 0.4804 0.2406 0.5241; 0.9578 0.3493 0.5194; 0.5284 0.7761 0.5174; 0.9564 0.0065 0.4863; 0.5411 0.4997 0.4653; 0.0628 0.6113 0.4596; 0.4850 0.0359 0.4579; 0.0720 0.2659 0.4261; 0.4846 0.7671 0.4085; 0.9613 0.8770 0.4040; 0.5444 0.2852 0.3969; 0.9968 0.5224 0.3604; 0.4984 0.5621 0.3448; 0.0347 0.1280 0.3425; 0.5202 0.0038 0.3412; 0.0338 0.8012 0.3071; 0.4123 0.2914 0.2919; 0.8979 0.4100 0.2833", "Hf": "0.7332 0.2691 0.7013; 0.7143 0.7347 0.6952; 0.2469 0.4733 0.6487; 0.2892 0.0010 0.6400; 0.7544 0.7308 0.5874; 0.7400 0.2637 0.5782; 0.2679 0.9947 0.5290; 0.2760 0.5225 0.5200; 0.7543 0.2505 0.4680; 0.7450 0.7849 0.4629; 0.2846 0.5080 0.4099; 0.2857 0.0465 0.4009; 0.7595 0.7793 0.3544; 0.7215 0.3048 0.3356; 0.2089 0.5458 0.2978; 0.2322 0.0418 0.2897"}}, "notes_on_the_results": {"doubts": ["By formal charges, the crystal's polarisation and any moved ions leave over 11 μC/cm² on each face. So its energy and stress include those of the field and the changed polarisation throughout it, and aren't its faces' own.", "Any faces with which it leaves its phase are passed over, so its faces needn't be those that it has at other thicknesses.", "The bare film that its change counts from is only metastable, 0.27 J/m² over one that has left the phase, in r²SCAN+rVV10.", "No barrier towards the lower film was calculated, so this one may only rest on a shoulder on the way there."]}, "run_times": ["a crystal's r²SCAN+rVV10 relaxation in VASP, with steps from PET-MAD, 6 runs (12 atoms): 264 to 519 s each on 8 vCPUs (AMD EPYC).", "a search of the faces with the learned potential PET-MAD, 6 runs (48 to 50 atoms): 256 to 748 s each on 16 vCPUs (AMD EPYC, Intel Xeon).", "a film's r²SCAN+rVV10 relaxation in VASP, with steps from PET-MAD, 10 runs (48 to 50 atoms): 435 to 2,675 s each on 16 vCPUs (AMD EPYC, Intel Xeon).", "relaxations with the learned potential PET-MAD, 7 runs (48 to 50 atoms): 44 to 105 s each on 8 vCPUs (AMD EPYC, Intel Xeon).", "a film's single points in VASP, in r²SCAN+rVV10, r²SCAN, PBEsol and the LDA, with Bader's charges by critic2, 2 runs (48 to 50 atoms): 607 to 699 s each on 16 vCPUs (AMD EPYC).", "a film's one-shot HSE06 single point in VASP, after one in r²SCAN+rVV10, 2 runs (48 to 50 atoms): 461 to 665 s each on 16 vCPUs (AMD EPYC, Intel Xeon).", "a crystal's single points in VASP, in r²SCAN+rVV10, r²SCAN, PBEsol and the LDA, with Bader's charges by critic2, 2 runs (12 atoms): 183 to 257 s each on 8 vCPUs (AMD EPYC).", "a crystal's one-shot HSE06 single point in VASP, after one in r²SCAN+rVV10, 3 runs (12 atoms): 124 to 227 s each on 8 vCPUs (AMD EPYC).", "a crystal's r²SCAN+rVV10 relaxation in VASP, with steps from PET-MAD, 3 runs (12 to 24 atoms): 415 to 482 s each on 16 vCPUs (AMD EPYC).", "a crystal's single points in VASP, in r²SCAN+rVV10, r²SCAN, PBEsol and the LDA, with Bader's charges by critic2 (12 atoms): 176 s on 16 vCPUs (AMD EPYC).", "a film's HSE06 single point in VASP, after one in r²SCAN+rVV10 (48 atoms): 3,034 s on 32 vCPUs (Intel Xeon).", "a crystal's HSE06 single point in VASP, after one in r²SCAN+rVV10 (12 atoms): 751 s on 32 vCPUs (AMD EPYC).", "a molecule's r²SCAN+rVV10 relaxation in VASP, and its single points in the other functionals, 2 runs (2 to 3 atoms): 239 to 457 s each on 16 vCPUs (AMD EPYC)."]}